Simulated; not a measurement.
{"formula": "Rb4Hf3S14", "space_group": "C2/c", "property": "orbital make-up of the electronic states", "method": {"name": "r²SCAN+rVV10, with Löwdin's projections of the states", "program": "our DFT code", "known_error": "In our tests on 61 crystals, our DFT code and VASP agreed within 0.05 eV on a centre and 1 point on a share nine times in ten, but another choice of orbitals often changes a share by 10 to 60% of itself, and typically moves a centre by 0.1 eV, or by 0.3 for an early metal's d and 0.7 for a metal's p."}, "notes": ["Our DFT code projects the states on free atoms' orbitals, made orthogonal by Löwdin's method, and our own script averages over energy, so counts and shares are approximate.", "A shell's centre is the mean energy of the middle 80% of its filled states, over all its element's atoms, and its marks are the means around their 10% and 90% points. Its count includes its share of the bonds, so a formally empty shell has one too.", "Energies are from the valence-band top, and states are counted down to −17 eV. A shell may have gaps between its marks, so its centre is a mean and needn't be a level. Weight in a distant band can pull a mark far out, and the centre too.", "The shares of the highest filled and the lowest empty state are means over any states that are degenerate with them. Those within 0.3 eV can differ, since a flatter band nearby can outweigh that state.", "The rest of the states lies in shells that aren't named, such as most elements' outer s, or in no orbital, as between the atoms. Most metals' empty p shells aren't projected on, so their neighbours' counts and shares take in part of that weight.", "These states are calculated without spin–orbit coupling, which would split Hf 5d and Rb 4p.", "The remaining notes are on the crystal's structure and ground state.", "The gap in r²SCAN+rVV10 is typically 20 to 30% too narrow, by our tests."], "values": {"filled_shells": {"Rb 4p": {"electrons_per_atom": 6.0, "centre_eV": -10.31, "lower_mark_eV": -10.7, "upper_mark_eV": -10.1}, "Hf 5d": {"electrons_per_atom": 2.8, "centre_eV": null, "lower_mark_eV": null, "upper_mark_eV": -0.9}, "S 3p": {"electrons_per_atom": 4.5, "centre_eV": -2.68, "lower_mark_eV": -5.8, "upper_mark_eV": -0.5}}, "shares_within_0.3_eV_of_the_valence_band_top_percent": {"S 3p": 93, "Hf 5d": 4, "the rest": 3}, "shares_within_0.3_eV_of_the_conduction_band_bottom_percent": {"Hf 5d": 64, "S 3p": 24, "the rest": 11}, "shares_of_the_highest_filled_state_percent": {"S 3p": 96, "Hf 5d": 1, "the rest": 3}, "shares_of_the_lowest_empty_state_percent": {"Hf 5d": 67, "S 3p": 21, "the rest": 12}}, "structure": {"cell": {"a": 21.517, "b": 8.192, "c": 13.322, "beta": 111.12}, "sites": [["Rb", "8f", 0.0638, 0.2417, 0.1458], ["Rb", "8f", 0.2051, 0.3196, 0.6106], ["Hf", "4e", 0, 0.7381, 0.25], ["Hf", "8f", 0.1681, 0.2494, 0.9119], ["S", "8f", 0.0428, 0.344, 0.6017], ["S", "8f", 0.0675, 0.0759, 0.9183], ["S", "8f", 0.0847, 0.4886, 0.8689], ["S", "8f", 0.098, 0.1591, 0.7035], ["S", "8f", 0.1436, 0.0584, 0.3935], ["S", "8f", 0.1702, 0.4759, 0.3313], ["S", "8f", 0.219, 0.2861, 0.1054]], "relaxed_in": "r²SCAN+rVV10", "starting_structure": "a measured one from the Crystallography Open Database"}, "ground_state": {"method": "r²SCAN+rVV10", "program": "our DFT code", "energy_above_hull_meV_per_atom": 0, "magnetic_order": "none"}, "notes_on_the_results": {"notes": ["Part of Hf 5d lies far down, among the s bands, which pull its lower mark down to −11.9 eV, and can pull its centre too, which comes out at −3.58 eV, so neither is given as a value.", "The highest energy at which Rb 4p holds most of the states is −9.99 eV, and the next band begins 4.40 eV above that."]}, "run_times": {"this_property": ["Our DFT code, r²SCAN+rVV10 single point with density of states (42 atoms, 48 k-points, 320-point k-mesh for the density of states): 10 min on 16 vCPUs (Intel Xeon)."]}}